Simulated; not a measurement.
{"material": "amorphous SiO₂/largely crystalline HfO₂ with an oxide layer of 75% Lu and 25% Ge", "family": "dipole layers between amorphous silica and largely crystalline hafnia", "design": {"dopant": "Ge", "codopant": "Lu", "share": 75}, "added_cations_1e14_per_cm2": {"Ge": 1.81, "Lu": 5.44}, "method": "Learned potentials made this structure. NEP89 quenched the two films, and PET-MAD relaxed them, and then, with every mass set to 25 u, melted the middle of the stack at 5000 K, held it at 3200 K for 4.5 ps, cooled it to 1400 K in 9 ps and then to 100 K, and relaxed it. r²SCAN at 500 eV (PAW, Γ point, dipole correction) then relaxed it for up to 12 steps, towards 0.12 eV/Å. Atoms tagged 0 stayed where the potentials put them, and those tagged 2 moved as one body. The undoped stacks' and crystalline oxides' values were calculated beforehand in the DFT code, with the same PAW files. A threshold shift is the vacuum step of a blank, which is the same stack with a layer of HfO₂, less this stack's.", "check_against_measurements": "This method missed its check: for six elements, differences between mean shifts were 0.32 V off, where 0.25 was allowed and predicting no change gives 0.44. That supports a large change's direction, and not its size. The other quantities are unchecked. No measured shift was compared for Ge. No measured shift was compared for Lu.", "limits": "There is no silicon channel, gate metal or fixed charge, and the layer was put at the interface by hand. The potentials have no explicit long-range electrostatics. PET-MAD's energies favour large dipoles more than r²SCAN's do, so it probably exaggerates differences between layers. The slab's free faces can set its gap. The melt's height is fixed by an assumed volume for each oxide, which the added thickness mostly repeats.", "note": "This is one small glass. Its step scatters from glass to glass by 0.6 to 1.2 V, depending on the layer, so only the mean of many is a prediction. A state's shares are as the DFT code divides it among the atoms, and another division would give other shares.", "zero_of_the_shifts": "The blank only adds HfO₂ to HfO₂, which should shift nothing, yet its vacuum step lies 0.26 ± 0.05 V from that of the stack with no layer, for an unknown cause. So the zero of these shifts is unsure by about that much, and those from the blank were mostly more negative than the measured ones. This layer's mean shift is negative from the blank and positive from the stack with no layer, so the calculation doesn't show which way it moves a threshold.", "threshold_shift_of_all_cells_V": {"mean": -0.256, "standard_error": 0.082, "cells": 127, "mean_from_the_stack_with_no_layer": 0.015}, "r2SCAN": {"vacuum_step_hafnia_less_silica_eV": -1.968, "slab_gap_eV": 3.896, "highest_filled_state_shares": {"O": 0.93, "Si": 0.03, "Hf": 0.01, "Ge": 0.0, "Lu": 0.04}, "lowest_empty_state_shares": {"O": 0.39, "Si": 0.0, "Hf": 0.61, "Ge": 0.0, "Lu": 0.0}, "threshold_shift_V": 0.191, "largest_force_left_eV_per_angstrom": 0.189, "dopants": {"Ge": {"effective_coordination_number": 4.43, "oxygen_bond_angstrom": 1.792, "share_of_its_oxygens_on_Si": 0.12, "share_of_its_oxygens_on_Hf": 0.5}, "Lu": {"effective_coordination_number": 5.06, "oxygen_bond_angstrom": 2.215, "share_of_its_oxygens_on_Si": 0.41, "share_of_its_oxygens_on_Hf": 0.56}}, "Si_O_Si_bridges": 40, "oxygens_on_one_Si": 16, "O_O_bonds": 0}, "structure_from_the_learned_potentials": {"cell_angstrom": [10.5, 10.5, 30.0], "elements": "O O Si O Si Si Si O O O O Si O O O O O O O Si O Si O Si O Si Si O O Si O Si O O O O O Si O O Si O Si Si O O Si O O O O Si Si O O O Si O Si O O O O O O O O Si O Si Si O O O O O Hf O O Hf Hf Hf O O Hf O O O O O Hf O O Hf Hf Hf Hf O O O O O Hf O Hf O O O Hf O O O O O O O Hf Hf Hf Hf Hf O Hf Hf O O O O O O Hf O O Hf O O O Hf O O Hf O O O Ge Lu O Lu O O O Lu O O O Lu O Ge O O Lu O Lu O O", "tags": "101011100100100101101010100100100100001110111010000001001110011101100010112121111111211222211212121111211221211222221111112121111111211112211111111111111111111111111", "positions_angstrom": [[3.466, 1.161, 10.231], [4.858, 1.587, 7.918], [4.866, 6.701, 9.801], [4.294, 5.002, 6.996], [0.574, 3.92, 11.516], [3.858, 0.792, 11.796], [0.892, 6.06, 19.695], [9.667, 4.363, 6.4], [8.791, 8.791, 8.544], [10.419, 4.082, 10.032], [9.619, 6.216, 8.064], [8.195, 3.984, 7.021], [3.898, 5.544, 10.356], [8.882, 0.385, 5.449], [7.023, 5.058, 6.665], [2.18, 3.992, 11.706], [2.601, 3.229, 6.185], [0.649, 7.608, 20.273], [8.118, 3.075, 10.981], [2.325, 1.642, 6.285], [3.407, 7.515, 15.599], [7.65, 1.052, 6.295], [2.566, 0.629, 12.782], [9.894, 7.629, 8.8], [5.19, 7.956, 13.642], [5.708, 5.776, 7.253], [1.197, 8.036, 6.524], [9.055, 7.432, 12.761], [0.794, 8.129, 8.122], [0.125, 5.529, 6.97], [5.586, 7.586, 10.962], [8.999, 10.402, 8.55], [2.305, 1.253, 7.888], [3.017, 6.419, 12.683], [0.942, 1.291, 5.543], [7.701, 0.554, 7.847], [5.988, 5.991, 8.841], [3.509, 1.893, 8.795], [8.078, 1.389, 12.734], [8.434, 8.926, 14.976], [3.426, 5.114, 11.829], [0.524, 9.231, 5.672], [8.674, 8.943, 13.315], [5.694, 8.637, 12.216], [10.438, 5.253, 12.258], [8.339, 3.732, 8.618], [1.482, 3.828, 15.265], [3.242, 3.494, 8.805], [4.696, 9.592, 7.361], [5.389, 7.23, 6.591], [7.774, 2.646, 6.242], [4.857, 0.524, 6.66], [4.173, 8.086, 7.269], [8.359, 5.63, 10.751], [3.883, 7.493, 8.763], [3.593, 0.827, 5.676], [8.777, 4.227, 10.05], [4.049, 5.248, 17.096], [9.524, 6.463, 11.583], [1.544, 5.079, 7.63], [6.196, 0.616, 5.762], [9.91, 9.954, 13.083], [4.86, 1.935, 12.258], [10.172, 7.373, 10.384], [0.556, 6.672, 5.904], [9.088, 0.634, 10.095], [4.684, 9.857, 11.891], [10.387, 0.167, 6.029], [2.803, 8.039, 6.408], [2.924, 4.26, 7.4], [8.895, 1.685, 11.391], [10.269, 0.291, 7.64], [5.097, 2.622, 21.327], [8.471, 0.835, 21.665], [6.108, 4.382, 22.727], [9.862, 3.018, 19.34], [1.833, 6.129, 23.704], [5.105, 6.087, 21.094], [3.441, 0.481, 16.334], [4.386, 5.935, 18.929], [4.244, 5.998, 14.255], [5.592, 8.997, 18.852], [2.389, 5.116, 14.86], [8.537, 7.925, 21.778], [9.518, 0.88, 23.482], [3.593, 4.028, 19.792], [2.597, 2.677, 21.853], [6.107, 0.882, 22.734], [8.304, 2.63, 23.828], [3.163, 7.88, 23.665], [6.996, 6.135, 22.109], [0.172, 3.24, 14.493], [0.712, 4.564, 16.534], [1.834, 9.626, 23.708], [4.12, 7.85, 21.82], [6.997, 2.631, 22.109], [1.662, 2.823, 19.884], [8.302, 6.124, 23.824], [1.811, 2.268, 17.945], [7.321, 2.508, 19.972], [5.921, 4.369, 18.805], [1.129, 4.684, 20.477], [9.52, 4.381, 23.469], [8.727, 5.94, 15.237], [5.1, 2.429, 19.238], [3.159, 0.878, 23.655], [0.082, 2.622, 22.766], [3.462, 1.287, 19.892], [6.997, 9.632, 22.112], [8.451, 4.293, 21.687], [2.799, 6.18, 21.9], [8.302, 9.626, 23.835], [0.081, 6.128, 22.768], [0.081, 9.626, 22.777], [6.106, 7.882, 22.736], [0.794, 4.375, 24.542], [4.05, 4.423, 21.867], [4.066, 0.866, 21.838], [9.157, 4.24, 15.785], [5.974, 4.382, 16.62], [2.006, 6.377, 16.56], [4.752, 4.683, 12.701], [9.519, 7.88, 23.478], [8.306, 4.402, 19.44], [3.161, 4.382, 23.654], [3.972, 7.982, 19.672], [0.662, 1.074, 20.368], [2.551, 9.61, 21.742], [5.126, 2.46, 17.137], [2.448, 2.508, 15.284], [8.903, 7.75, 19.691], [5.045, 9.682, 21.258], [0.793, 0.88, 24.551], [9.108, 1.179, 19.636], [8.551, 8.108, 17.767], [5.856, 7.116, 18.1], [8.017, 4.568, 17.452], [1.832, 2.627, 23.702], [0.792, 7.875, 24.549], [7.164, 9.019, 20.05], [1.218, 9.652, 20.074], [7.59, 6.183, 20.171], [9.751, 9.653, 19.723], [1.519, 9.913, 18.124], [1.844, 0.796, 17.04], [0.695, 1.026, 13.619], [0.674, 0.448, 15.771], [6.36, 2.64, 13.364], [7.45, 3.079, 15.456], [5.942, 9.32, 16.669], [5.425, 1.002, 14.846], [7.372, 7.393, 16.157], [8.692, 0.7, 17.71], [2.144, 6.232, 18.624], [6.007, 5.938, 15.365], [4.429, 9.34, 15.168], [10.471, 2.351, 11.874], [4.178, 2.091, 15.578], [9.863, 5.895, 19.098], [5.848, 0.574, 18.682], [9.947, 9.336, 16.662], [4.871, 3.63, 14.963], [6.795, 0.864, 16.745], [0.647, 7.676, 16.434], [7.211, 9.16, 12.545]]}, "structure_after_r2SCAN": {"cell_angstrom": [10.5, 10.5, 30.0], "elements": "O O Si O Si Si Si O O O O Si O O O O O O O Si O Si O Si O Si Si O O Si O Si O O O O O Si O O Si O Si Si O O Si O O O O Si Si O O O Si O Si O O O O O O O O Si O Si Si O O O O O Hf O O Hf Hf Hf O O Hf O O O O O Hf O O Hf Hf Hf Hf O O O O O Hf O Hf O O O Hf O O O O O O O Hf Hf Hf Hf Hf O Hf Hf O O O O O O Hf O O Hf O O O Hf O O Hf O O O Ge Lu O Lu O O O Lu O O O Lu O Ge O O Lu O Lu O O", "tags": "101011100100100101101010100100100100001110111010000001001110011101100010112121111111211222211212121111211221211222221111112121111111211112211111111111111111111111111", "positions_angstrom": [[3.47, 1.043, 10.185], [4.858, 1.587, 7.918], [4.864, 6.683, 9.772], [4.294, 5.002, 6.996], [0.634, 3.845, 11.41], [3.96, 0.564, 11.698], [0.761, 5.448, 19.328], [9.667, 4.363, 6.4], [8.791, 8.791, 8.544], [10.431, 4.039, 9.958], [9.619, 6.216, 8.064], [8.195, 3.984, 7.021], [3.859, 5.55, 10.283], [8.882, 0.385, 5.449], [7.023, 5.058, 6.665], [2.234, 3.893, 11.559], [2.601, 3.229, 6.185], [0.518, 6.984, 19.914], [8.156, 3.036, 11.002], [2.325, 1.642, 6.285], [3.335, 6.978, 15.354], [7.65, 1.052, 6.295], [2.709, 0.525, 12.74], [9.894, 7.629, 8.8], [5.711, 7.761, 13.613], [5.708, 5.776, 7.253], [1.197, 8.036, 6.524], [9.024, 7.301, 12.746], [0.794, 8.129, 8.122], [0.125, 5.529, 6.97], [5.677, 7.469, 10.911], [8.999, 10.402, 8.55], [2.305, 1.253, 7.888], [3.186, 6.169, 12.756], [0.942, 1.291, 5.543], [7.701, 0.554, 7.847], [5.988, 5.991, 8.841], [3.509, 1.893, 8.795], [8.234, 1.292, 12.69], [8.345, 8.889, 14.734], [3.496, 4.974, 11.716], [0.524, 9.231, 5.672], [8.705, 8.886, 13.094], [5.868, 8.495, 12.145], [10.511, 5.17, 12.186], [8.339, 3.732, 8.618], [1.37, 3.33, 15.139], [3.242, 3.494, 8.805], [4.696, 9.592, 7.361], [5.389, 7.23, 6.591], [7.774, 2.646, 6.242], [4.857, 0.524, 6.66], [4.173, 8.086, 7.269], [8.377, 5.579, 10.746], [3.883, 7.493, 8.763], [3.593, 0.827, 5.676], [8.797, 4.189, 10.041], [3.98, 4.674, 16.65], [9.567, 6.386, 11.555], [1.544, 5.079, 7.63], [6.196, 0.616, 5.762], [10.006, 9.755, 12.789], [5.16, 1.556, 11.978], [10.184, 7.341, 10.379], [0.556, 6.672, 5.904], [9.13, 0.617, 10.051], [4.601, 9.527, 11.983], [10.387, 0.167, 6.029], [2.803, 8.039, 6.408], [2.924, 4.26, 7.4], [8.989, 1.631, 11.34], [10.269, 0.291, 7.64], [4.977, 1.954, 20.94], [8.356, 0.137, 21.269], [5.984, 3.711, 22.331], [9.782, 2.368, 19.066], [1.709, 5.457, 23.308], [4.974, 5.428, 20.704], [3.359, -0.037, 16.008], [4.236, 5.301, 18.536], [4.152, 5.272, 14.315], [5.423, 8.35, 18.47], [2.192, 4.607, 14.596], [8.438, 7.292, 21.361], [9.394, 0.208, 23.085], [3.445, 3.372, 19.411], [2.476, 2.008, 21.471], [5.982, 0.21, 22.338], [8.18, 1.958, 23.432], [3.039, 7.209, 23.269], [6.872, 5.463, 21.712], [0.075, 2.774, 14.33], [0.586, 4.1, 16.358], [1.71, 8.954, 23.311], [3.995, 7.18, 21.434], [6.873, 1.96, 21.713], [1.495, 2.193, 19.56], [8.178, 5.453, 23.428], [1.67, 1.708, 17.637], [7.22, 1.862, 19.612], [5.785, 3.732, 18.47], [0.997, 4.077, 20.116], [9.396, 3.709, 23.073], [8.664, 5.521, 14.894], [4.976, 1.764, 18.848], [3.035, 0.206, 23.259], [-0.042, 1.951, 22.369], [3.342, 0.619, 19.51], [6.873, 8.96, 21.716], [8.329, 3.634, 21.313], [2.674, 5.51, 21.516], [8.178, 8.954, 23.438], [-0.043, 5.456, 22.372], [-0.044, 8.954, 22.381], [5.982, 7.21, 22.34], [0.67, 3.704, 24.145], [3.924, 3.756, 21.466], [3.944, 0.195, 21.443], [9.066, 3.826, 15.474], [5.988, 3.784, 16.352], [1.793, 5.963, 16.238], [4.81, 4.347, 12.469], [9.395, 7.209, 23.081], [8.233, 3.754, 19.121], [3.037, 3.71, 23.257], [3.786, 7.345, 19.306], [0.536, 0.378, 20.019], [2.436, 8.946, 21.364], [5.087, 1.886, 16.759], [2.362, 2.042, 15.085], [8.728, 7.128, 19.219], [4.925, 9.008, 20.867], [0.669, 0.209, 24.154], [9.0, 0.535, 19.278], [8.309, 7.509, 17.306], [5.707, 6.474, 17.804], [7.961, 3.925, 17.16], [1.708, 1.956, 23.306], [0.668, 7.203, 24.153], [7.04, 8.389, 19.655], [1.138, 8.991, 19.68], [7.473, 5.53, 19.797], [9.679, 9.002, 19.09], [1.537, 9.321, 17.78], [1.788, 0.241, 16.738], [0.735, 0.782, 13.456], [0.574, -0.046, 15.508], [6.461, 2.658, 12.973], [7.362, 2.764, 15.04], [5.72, 8.697, 16.337], [5.323, 0.412, 14.541], [7.213, 7.053, 15.489], [8.54, 0.198, 17.352], [2.012, 5.642, 18.257], [6.004, 5.359, 15.098], [4.226, 8.84, 14.703], [10.565, 2.266, 11.728], [4.116, 1.537, 15.199], [9.74, 5.28, 18.713], [5.734, -0.059, 18.315], [9.78, 8.931, 16.514], [4.773, 3.116, 14.625], [6.643, 0.145, 16.324], [0.462, 7.248, 16.124], [7.352, 9.164, 12.185]]}, "run_times": ["melt and quench of 2 cells with the learned potential PET-MAD, 64 runs (165 atoms): 2,014 to 6,081 s each on 4 vCPUs (AMD EPYC, Intel Xeon).", "r²SCAN relaxation, 128 runs (165 atoms): 111 to 1,196 s each on 16 vCPUs (AMD EPYC, Intel Xeon).", "HSE06 single point, 4 runs (165 atoms): 721 to 975 s each on 16 vCPUs (AMD EPYC, Intel Xeon)."]}